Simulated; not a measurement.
{"material": "amorphous Sn₄₉Al₄₀In₁₁ oxide", "nominal_atomic_percent": {"Al": 14.57, "In": 4.01, "O": 63.57, "Sn": 17.85}, "how_its_cells_were_made": "The learned potential PET-MAD-S 1.6 cooled 6 melts of about 98 atoms (starting temperature 3300 to 3800 K) at 72 to 85 K/ps, with its pressure corrected to DFT's, to 45% of their starting temperature, and then to 300 K in a few ps. VASP, in r²SCAN+rVV10 without spin, then relaxed each glass's atoms and volume at 0 K. Springs kept the hot anions from pairing. So fast a quench leaves more disorder than a real glass has, and the composition may really crystallise or unmix.", "cell": "Number 3 of 6. One cell's values scatter about the glass's.", "atoms_in_the_cell": {"Al": 14, "In": 4, "O": 61, "Sn": 17}, "structure": {"method": "A learned potential's quench, last relaxed in r²SCAN+rVV10 by our DFT code.", "cubic_cell_side_angstrom": 10.383, "positions_angstrom": {"Al": [[0.26, 4.1, 2.03], [0.36, 0.73, 1.59], [4.9, 6.87, 3.57], [7.63, 2.29, 5.13], [8.24, 8.56, 0.77], [2.49, 9.83, 2.9], [9.95, 9.15, 6.51], [5.41, 6.9, 0.27], [4.07, 1.04, 4.91], [8.26, 3.09, 8.95], [5.66, 2.58, 7.54], [8.76, 5.62, 0.55], [6.78, 5.62, 7.84], [4.21, 1.01, 10.23]], "In": [[2.21, 8.89, 10.32], [3.41, 2.93, 2.37], [7.48, 1.43, 1.6], [6.76, 10.25, 7.04]], "O": [[2.52, 4.19, 5.38], [10.18, 10.25, 5.11], [8.29, 6.28, 7.22], [6.84, 5.56, 0.87], [5.62, 0.67, 0.83], [0.6, 6.3, 4.34], [0.34, 4.89, 7.0], [4.32, 3.82, 7.29], [3.13, 8.78, 6.71], [8.66, 9.47, 7.75], [1.74, 1.15, 2.89], [5.9, 6.59, 8.92], [4.15, 10.12, 3.71], [0.93, 9.4, 1.81], [4.97, 2.29, 9.21], [7.29, 1.68, 7.92], [9.48, 0.9, 2.87], [9.34, 2.71, 5.58], [8.7, 8.36, 5.35], [6.74, 4.02, 8.46], [3.43, 9.9, 1.33], [2.92, 6.24, 7.26], [0.43, 3.53, 3.72], [3.01, 2.14, 0.5], [9.8, 2.23, 8.82], [6.3, 7.81, 4.02], [8.89, 7.26, 10.11], [2.31, 1.06, 5.44], [7.09, 10.04, 2.62], [7.46, 0.53, 5.19], [3.43, 10.31, 9.07], [0.17, 5.83, 1.28], [9.02, 8.18, 2.44], [2.06, 2.24, 7.94], [0.92, 0.45, 10.19], [5.45, 5.18, 3.67], [0.71, 10.11, 7.62], [0.39, 7.6, 6.8], [1.77, 8.57, 4.01], [4.32, 2.6, 4.17], [3.67, 6.55, 4.72], [7.44, 2.61, 3.41], [6.02, 8.38, 6.85], [7.53, 2.85, 0.16], [6.31, 3.15, 5.9], [0.21, 2.55, 1.1], [1.73, 4.41, 9.32], [5.81, 5.83, 6.36], [2.08, 4.38, 1.82], [9.11, 4.77, 9.37], [8.77, 10.24, 0.36], [8.13, 5.36, 4.53], [4.29, 5.31, 0.16], [3.91, 7.75, 9.73], [4.76, 7.42, 1.96], [6.51, 8.38, 0.55], [2.29, 7.31, 1.57], [4.73, 0.97, 6.61], [1.23, 7.09, 9.43], [8.83, 4.48, 1.97], [5.46, 3.3, 1.79]], "Sn": [[8.54, 9.71, 3.89], [9.66, 0.26, 8.97], [7.25, 7.03, 5.52], [2.07, 7.29, 5.61], [5.32, 9.4, 1.96], [2.3, 5.78, 0.33], [10.03, 6.38, 8.36], [4.41, 7.53, 7.8], [0.58, 7.47, 2.61], [7.02, 4.43, 2.75], [2.64, 0.34, 7.31], [9.96, 4.71, 5.13], [0.49, 1.63, 4.49], [5.68, 3.84, 10.3], [4.58, 4.36, 5.34], [2.34, 4.23, 7.35], [1.33, 2.48, 9.8]]}}, "density": {"method": "The volume that VASP's r²SCAN+rVV10 gave after the learned potential's quench.", "known_error": "It was 4% from the measured density (root mean square) in 45 oxide glasses and dense films.", "g_per_cm3": 5.68}, "thermal_conductivity": {"method": "Calculated by the harmonic theory of Allen and Feldman, in r²SCAN+rVV10 without spin, by our plane-wave PAW DFT code. That relaxed the cell's atoms again at its volume, to 0.003 eV/Å, and found its force constants by perturbation theory, at 500 eV and Γ. They were interpolated to 4×4×4 wavevectors, with the long-ranged forces of the Born charges. A mode's diffusivity sums its couplings to the others by the heat flux, and we gave that sum's delta function a Gaussian's standard deviation of 1.3 meV, which is four spacings of the lower half of the modes. The modes have Bose–Einstein statistics, and the structure is frozen at every temperature. Anharmonicity, the long free paths of sound waves, any electrons' heat and a film's interfaces are left out.", "known_error": "It usually reads low, and it failed its check on films. For about 55 bulk oxide glasses at room temperature, it gave a median 0.8 of the measured value, and 0.65 to 1.1 for eight in ten. About a quarter of those were measured as diffusivities, which we multiplied by our own heat capacities. For 19 oxide and nitride films the median was 0.8 too, but that range was 0.5 to 1.6, and it predicted the changes between one laboratory's films no better than assuming none. In–Zn and In–Ga–Zn oxides read 0.45 to 0.75, and no oxide of Hf or Zr could be checked. Other temperatures are nearly unchecked, and the cold values can be much lower still, as Si₃N₄'s was at 100 K.", "at_300_k_w_per_m_k": 0.881, "along_x_y_and_z_at_300_k_w_per_m_k": [0.864, 0.89, 0.888], "by_temperature_w_per_m_k": {"100 K": 0.419, "150 K": 0.591, "200 K": 0.719, "250 K": 0.813, "300 K": 0.881, "400 K": 0.967, "500 K": 1.02, "600 K": 1.04}}, "dielectric_response": {"method": "Perturbation theory in r²SCAN+rVV10 by our DFT code, on a shifted 2×2×2 mesh, with the ions' part from the harmonic modes at Γ. One soft mode can dominate that part in a cell.", "known_error": "These weren't themselves checked against measurements. In 356 oxide cells both constants were a median 2% above those of a method in VASP, whose static constant erred by about 25% against measured oxides. That one was 1.6 to 1.8 times too high for five of nine films with much La or Zr, and only 0.4 to 0.6 of the four highest measured constants, those of Nb₂O₅, SrTa₂O₆, LaLuO₃ and a bismuth borate.", "electronic_dielectric_constant": 3.83, "static_dielectric_constant": 13.3, "mean_born_charges_e": {"Al": 2.91, "In": 3.35, "O": -2.03, "Sn": 4.09}}, "run_times": ["r²SCAN+rVV10 relaxation, perturbation theory with a field and Allen–Feldman sums in our DFT code (96 atoms): 478 s on 16 vCPUs (AMD EPYC)."]}